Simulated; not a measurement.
{"material": "CdPSe₃ on MoSe₂", "family": "stacked monolayers of unlike semiconductors", "design": {"first": "MoSe2", "second": "CdPSe3"}, "what": "The band offsets of one monolayer on another. The barrier for an electron is the second sheet's conduction edge less the first's, and for a hole the first's valence edge less the second's. Where a sheet's two faces are of different elements, the one named last faces the other sheet. A polar sheet's free structure may be given either way up. No sheet's stability was tested. Structures are Cartesian, in Å.", "method": "Each free sheet is relaxed in r²SCAN+rVV10 within its structure type, after a rough relaxation in PBEsol. Its band edges against the vacuum are HSE06's, with r²SCAN's shift by spin–orbit coupling. A slightly strained common cell, relaxed in r²SCAN+rVV10, adds the dipole that joining makes. It stands for a twisted or incommensurate stack, on which the spacing and binding depend. The sheets' mixing of states and screening of each other are left out, as are excitons, and an alloy is one ordered cell. All is in VASP, without spin polarisation.", "check_against_measurements": {"summary": "No barrier for electrons was scored against a measurement in this family. Five between dichalcogenides of Mo, W or Pt were missed by 0.07 eV on average (Baranowski 2017, Li 2021, Catanzaro 2023, Zhao 2024, Zhang 2025). The one that was found for another sheet, from MoS₂ into BN, is converted from two measurements for holes that disagree (Xing 2020, Huberich 2026), and the calculation is 1.3 eV under their mean. The barrier for holes failed its check, mostly through doubtful measurements that it missed by up to 2.8 eV, as from WSe₂ into SnS₂ (Zribi 2019). It was 0.4 to 0.5 eV too small into BN from three dichalcogenides (Ulstrup 2019, Sushko 2020, Magorrian 2022), and 0.4 too large from MoSe₂ into PbI₂ (Xiao 2020). From WS₂ into GaS it is 0.97 eV, against 0.58 for stoichiometric GaS and 0.92 for a sulphur-poor film (Lu 2021). The least change below is a guess from those misses. No binding energy was checked.", "properties": {"barrier for electrons": {"bar": "unchecked", "least_change_taken_as_resolved": "0.6 eV"}}, "failed": {"barrier for holes": "an error in a change of 1.12 eV, against a bar of 0.35 and 1.07 for predicting no change, mostly through three doubtful measurements among nine"}}, "caution": "Some of these results are doubtful; see the notes after them.", "first": {"name": "MoSe2", "formula": "MoSe2", "structure_type": "trigonal prisms, like MoS₂", "edges_against_the_facing_vacuum_eV": {"r2SCAN": {"valence": -5.551, "conduction": -3.987}, "HSE06": {"valence": -5.744, "conduction": -3.84}, "HSE06_with_spin_orbit_shift": {"valence": -5.643, "conduction": -3.849}}, "edges_in_this_cell's_zone": ["K", "K"], "gap_eV": 1.795, "least_direct_gap_eV": 1.795, "vacuum_rise_from_far_to_facing_side_eV": 0.0, "before_relaxing": {"symbols": ["Se", "Mo", "Se"], "cell": [[3.3536, 0.0, 0.0], [-1.6768, 2.904303, 0.0], [0.0, 0.0, 17.349461]], "positions": [[-0.0, 1.936202, 7.0], [0.0, 0.0, 8.674731], [-0.0, 1.936202, 10.349461]]}, "relaxed": {"symbols": ["Se", "Mo", "Se"], "cell": [[3.307754, 0.0, 0.0], [-1.653877, 2.864599, 0.0], [0.0, 0.0, 17.318361]], "positions": [[-0.0, 1.909733, 7.0], [-0.0, 0.0, 8.65918], [-0.0, 1.909733, 10.318361]]}}, "second": {"name": "CdPSe3", "formula": "CdPSe3", "structure_type": "a honeycomb of cations around pairs of P, like FePS₃", "edges_against_the_facing_vacuum_eV": {"r2SCAN": {"valence": -5.884, "conduction": -4.01}, "HSE06": {"valence": -6.225, "conduction": -3.851}, "HSE06_with_spin_orbit_shift": {"valence": -6.217, "conduction": -3.848}}, "edges_in_this_cell's_zone": ["K", "Γ"], "gap_eV": 2.368, "least_direct_gap_eV": 2.608, "vacuum_rise_from_far_to_facing_side_eV": 0.0, "before_relaxing": {"symbols": ["Cd", "Cd", "Se", "Se", "Se", "Se", "Se", "Se", "P", "P"], "cell": [[6.65399, 0.0, 0.0], [-3.326995, 5.762524, 0.0], [0.0, 0.0, 17.541777]], "positions": [[0.0, 0.0, 8.876897], [3.326995, 1.920841, 8.66488], [-1.003358, 1.968342, 7.0], [1.120682, 2.036079, 10.541777], [-1.120682, 5.647286, 7.0], [-2.124039, 3.773946, 10.541777], [1.003358, 5.715023, 10.541777], [2.124039, 3.90942, 7.0], [0.0, 3.841683, 7.637101], [0.0, 3.841683, 9.904676]]}, "relaxed": {"symbols": ["Cd", "Cd", "Se", "Se", "Se", "Se", "Se", "Se", "P", "P"], "cell": [[6.523914, 1e-06, 0.0], [-3.261958, 5.649875, 0.0], [0.0, 0.0, 17.546954]], "positions": [[0.0, 0.0, 8.832811], [3.261957, 1.883292, 8.714143], [-1.013118, 1.935481, 7.0], [1.079222, 1.973647, 10.546954], [-1.079223, 5.559521, 7.0], [-2.09234, 3.728418, 10.546954], [1.013117, 5.597686, 10.546954], [2.09234, 3.804749, 7.0], [-0.0, 3.766584, 7.644017], [-0.0, 3.766584, 9.902937]]}}, "alignment": "type II, with electrons in CdPSe₃ and holes in MoSe₂, 1.76 eV apart", "barriers_from_first_into_second_eV": {"electron": -0.035, "hole": 0.609}, "stack": {"principal_strains": [[-0.0259, -0.0259], [0.0281, 0.0281]], "spacing_A": 3.537, "rigid_binding_meV_per_A2": 14.8, "rise_of_second_sheet_by_the_dipole_eV": -0.035, "before_relaxing": {"symbols": ["Se", "Mo", "Se", "Se", "Mo", "Se", "Se", "Mo", "Se", "Se", "Mo", "Se", "Se", "Mo", "Se", "Se", "Mo", "Se", "Se", "Mo", "Se", "Se", "Mo", "Se", "Se", "Mo", "Se", "Se", "Mo", "Se", "Se", "Mo", "Se", "Se", "Mo", "Se", "Se", "Mo", "Se", "Cd", "Cd", "Se", "Se", "Se", "Se", "Se", "Se", "P", "P", "Cd", "Cd", "Se", "Se", "Se", "Se", "Se", "Se", "P", "P", "Cd", "Cd", "Se", "Se", "Se", "Se", "Se", "Se", "P", "P"], "cell": [[11.617238, 0.0, 0.0], [5.808619, 10.060823, 0.0], [0.0, 0.0, 24.141315]], "positions": [[10.276788, 7.997064, 7.0], [8.936337, 9.286914, 8.65918], [10.276788, 7.997064, 10.318361], [13.404506, 7.223155, 7.0], [12.064055, 8.513004, 8.65918], [13.404506, 7.223155, 10.318361], [4.914985, 6.449245, 7.0], [15.191773, 7.739095, 8.65918], [4.914985, 6.449245, 10.318361], [8.042703, 5.675336, 7.0], [6.702253, 6.965185, 8.65918], [8.042703, 5.675336, 10.318361], [11.170421, 4.901427, 7.0], [9.829971, 6.191276, 8.65918], [11.170421, 4.901427, 10.318361], [2.680901, 4.127517, 7.0], [12.957689, 5.417366, 8.65918], [2.680901, 4.127517, 10.318361], [5.808619, 3.353608, 7.0], [4.468168, 4.643457, 8.65918], [5.808619, 3.353608, 10.318361], [8.936337, 2.579698, 7.0], [7.595886, 3.869547, 8.65918], [8.936337, 2.579698, 10.318361], [12.064055, 1.805789, 7.0], [10.723604, 3.095638, 8.65918], [12.064055, 1.805789, 10.318361], [3.574535, 1.031879, 7.0], [2.234084, 2.321728, 8.65918], [3.574535, 1.031879, 10.318361], [6.702253, 0.25797, 7.0], [5.361802, 1.547819, 8.65918], [6.702253, 0.25797, 10.318361], [15.63859, 9.544883, 7.0], [8.48952, 0.773909, 8.65918], [15.63859, 9.544883, 10.318361], [7.14907, 8.770974, 7.0], [0.0, 0.0, 8.65918], [7.14907, 8.770974, 10.318361], [11.927238, 6.877216, 15.308504], [9.991031, 3.523608, 15.427172], [13.824206, 5.674736, 17.141315], [11.980894, 4.565191, 13.594361], [4.128757, 2.482024, 17.141315], [4.089518, 4.633152, 13.594361], [2.285444, 1.37248, 13.594361], [12.020131, 2.414063, 17.141315], [2.246206, 3.523607, 16.497298], [2.246206, 3.523607, 14.238378], [6.118619, 3.523608, 15.308504], [4.182412, 0.17, 15.427172], [8.015587, 2.321128, 17.141315], [6.172275, 1.211583, 13.594361], [15.745995, 9.18924, 17.141315], [9.898138, 1.279545, 13.594361], [13.902682, 8.079695, 13.594361], [12.020131, 9.121278, 17.141315], [8.054825, 0.169999, 16.497298], [8.054825, 0.169999, 14.238378], [0.31, 0.17, 15.308504], [4.182412, 6.877216, 15.427172], [8.015587, 9.028344, 17.141315], [6.172275, 7.918799, 13.594361], [9.937376, 5.835632, 17.141315], [9.898137, 7.98676, 13.594361], [8.094063, 4.726087, 13.594361], [6.211512, 5.767671, 17.141315], [8.054825, 6.877215, 16.497298], [8.054825, 6.877215, 14.238378]]}, "relaxed": {"symbols": ["Se", "Mo", "Se", "Se", "Mo", "Se", "Se", "Mo", "Se", "Se", "Mo", "Se", "Se", "Mo", "Se", "Se", "Mo", "Se", "Se", "Mo", "Se", "Se", "Mo", "Se", "Se", "Mo", "Se", "Se", "Mo", "Se", "Se", "Mo", "Se", "Se", "Mo", "Se", "Se", "Mo", "Se", "Cd", "Cd", "Se", "Se", "Se", "Se", "Se", "Se", "P", "P", "Cd", "Cd", "Se", "Se", "Se", "Se", "Se", "Se", "P", "P", "Cd", "Cd", "Se", "Se", "Se", "Se", "Se", "Se", "P", "P"], "cell": [[11.617238, 0.0, 0.0], [5.808619, 10.060823, 0.0], [0.0, 0.0, 24.411619]], "positions": [[10.277106, 7.99953, 7.0], [8.938276, 9.288429, 8.691675], [10.282234, 7.99813, 10.37122], [13.408139, 7.219537, 7.004936], [12.06767, 8.510754, 8.688212], [13.400605, 7.215849, 10.383031], [4.912814, 6.447682, 7.010164], [15.191133, 7.737351, 8.699472], [4.913313, 6.449525, 10.393046], [8.038378, 5.676168, 7.005552], [6.699547, 6.968538, 8.696945], [8.042709, 5.685268, 10.379578], [11.168868, 4.898067, 7.004276], [9.828708, 6.193388, 8.687587], [11.162165, 4.905986, 10.381539], [2.681606, 4.124461, 7.010109], [12.954884, 5.414003, 8.694524], [2.674796, 4.124344, 10.38951], [5.807768, 3.354611, 7.011138], [4.467029, 4.642189, 8.703236], [5.810027, 3.354007, 10.397889], [8.935475, 2.580261, 7.009643], [7.594246, 3.871793, 8.699306], [8.934126, 2.583983, 10.390506], [12.064683, 1.805945, 7.010614], [10.721856, 3.095728, 8.698748], [12.062001, 1.807117, 10.394274], [3.576101, 1.034522, 7.00784], [2.233869, 2.319246, 8.701262], [3.580428, 1.027541, 10.387479], [6.705466, 0.260407, 7.006465], [5.364823, 1.54787, 8.699163], [6.706216, 0.249975, 10.381885], [15.638343, 9.544999, 7.010487], [8.491782, 0.774381, 8.699829], [15.63856, 9.5416, 10.392478], [7.147314, 8.771827, 7.00722], [-0.000144, 0.000968, 8.700346], [7.155131, 8.774724, 10.386338], [11.92502, 6.876131, 15.607174], [9.98692, 3.523257, 15.728002], [13.828933, 5.636074, 17.407025], [12.023792, 4.547079, 13.919257], [4.093156, 2.497902, 17.411619], [4.06318, 4.613137, 13.918904], [2.279728, 1.412269, 13.922359], [12.053869, 2.439216, 17.405879], [2.249709, 3.523528, 16.789361], [2.252145, 3.523959, 14.543661], [6.114351, 3.523485, 15.605772], [4.178839, 0.17166, 15.729115], [8.020538, 2.281988, 17.410459], [6.204213, 1.202817, 13.930105], [15.70974, 9.205325, 17.407752], [9.870587, 1.258163, 13.918892], [13.899317, 8.125719, 13.91673], [12.05456, 9.144601, 17.405969], [8.056569, 0.172193, 16.789421], [8.057337, 0.174136, 14.542212], [0.306289, 0.170738, 15.605482], [4.181286, 6.875306, 15.727014], [8.018975, 8.9887, 17.406254], [6.203807, 7.894761, 13.924946], [9.902007, 5.852554, 17.410145], [9.861111, 7.964114, 13.929989], [8.093017, 4.755234, 13.931479], [6.24435, 5.790487, 17.411027], [8.054488, 6.875331, 16.790944], [8.052913, 6.872156, 14.546866]]}}, "notes_on_the_results": {"warnings": ["One barrier is too near zero for this method to settle the type of alignment."]}, "run_times": ["r²SCAN+rVV10 relaxation of a free sheet in VASP, on 10×10 k-points (3 atoms): 293 s on 16 vCPUs (Intel Xeon).", "r²SCAN and HSE06 bands of a free sheet in VASP, on 18×18 k-points (3 atoms): 258 s on 16 vCPUs (Intel Xeon).", "r²SCAN bands of a free sheet with spin–orbit coupling in VASP, on 36×36 k-points (3 atoms): 449 s on 16 vCPUs (Intel Xeon).", "r²SCAN+rVV10 relaxation of a free sheet in VASP, on 5×5 k-points (10 atoms): 875 s on 16 vCPUs (AMD EPYC).", "r²SCAN and HSE06 bands of a free sheet in VASP, on 6×6 k-points (10 atoms): 151 s on 60 vCPUs (AMD EPYC).", "r²SCAN bands of a free sheet with spin–orbit coupling in VASP, on 6×6 k-points (10 atoms): 87 s on 60 vCPUs (AMD EPYC).", "r²SCAN+rVV10 search for the stack's spacing in VASP, on 2×2 k-points (69 atoms): 708 s on 60 vCPUs (Intel Xeon).", "r²SCAN+rVV10 relaxation of the stack in VASP, on 2×2 k-points (69 atoms): 880 s on 60 vCPUs (Intel Xeon).", "r²SCAN+rVV10 energy and dipole of the stack in VASP, on 2×2 k-points (69 atoms): 396 s on 60 vCPUs (Intel Xeon).", "r²SCAN+rVV10 energy and dipole of the stack's lower sheet in VASP, on 2×2 k-points (39 atoms): 871 s on 60 vCPUs (AMD EPYC).", "r²SCAN+rVV10 energy and dipole of the stack's upper sheet in VASP, on 2×2 k-points (30 atoms): 163 s on 60 vCPUs (AMD EPYC)."]}